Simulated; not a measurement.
{"property": "adsorption energy", "adsorbate": "N2H4", "adsorbate_name": "hydrazine", "adsorbate_formula": "H4N2", "surface": "bare Al(111)", "series": ["Adsorption of N2H4 on the close-packed faces of bare metals, changing the metal"], "definition": "The energy of the slab with one adsorbate, less those of the relaxed clean slab and the free adsorbate, so that a negative one means binding. It has no zero-point, thermal or spin–orbit term.", "method": "Plane-wave PAW DFT, with a dipole correction and Gaussian smearing of 0.2 eV, extrapolated to none. r²SCAN+rVV10 relaxed the slabs at a cutoff of 570 eV with a shifted 2×2 mesh, and their energies are single points with a Γ-centred 3×3 mesh. rev-vdW-DF2, vdW-DF2 and RPBE each relaxed the lowest structure and its references again, with no search of its own (so a looser form may be lower in it) and with the slab scaled to its own lattice, at 510 eV (570 for vdW-DF2). The free adsorbate is in a box, at Γ with 0.01 eV of smearing. The DFT code's cutoffs are the middle of a smooth edge, and its single points have its search for lower electronic states. The slab's runs have no spin.", "slab": "The slab was cut from the bulk crystal, with 4 atomic layers. The lowest 2 are held at the bulk's places. Its cell has 64 Al, and one adsorbate on one side, which is 0.91 per nm².", "search": "The learned potential PET-MAD with D3 and another learned potential proposed poses from 208 starts and 48 further moves. DFT took a few steps in 6 trials, and went on to relax 4. The search was for the whole molecule, and didn't look for its reactions, whose products may lie much lower. Starts were put in contact, so a barrier may lie between the gas and a structure here.", "known_errors": "Against 16 measured energies of NH₃ and small organic molecules on Cu, Ag, Au and Pt, r²SCAN+rVV10 failed our check. It missed them by 0.22 eV on average (31% of their mean), always binding too strongly, and changes between like cases by 0.22 eV (42%). The other methods' errors in the energies were 11% in rev-vdW-DF2, 34% in vdW-DF2 and 55% in RPBE (4 cases). Against the RPA on its own structures, on Cu, Ru, Mo and TiN, r²SCAN+rVV10 bound molecules more strongly by 0.42 eV on average (44%, in 38 cases), and atoms and radicals by 0.45 eV (12%, in 17). rev-vdW-DF2 did so by 21% and 13%. In 70 random cases, two searches that were at least as thorough as this one differed by over 0.05 eV in five (by up to 1.2 eV, or about 50%), and in a sixth only one of them found a minimum with the molecule whole. So a lower structure is missed in a few per cent or more. In 25 cases, 1.3 to 2 times the area moved the energy by 0.02 eV on average (1%), and 0.19 at most. On ten metallic faces two more held layers moved CO's and O's energies by 0.06 eV on average (2%), and by 0.13 at most.", "adsorption_energy_eV": {"r²SCAN+rVV10": -0.93, "rev-vdW-DF2": -0.85, "vdW-DF2": -0.59, "RPBE": -0.42}, "agreement": "The 4 functionals agree on the sign. They span 0.51 eV, or 55% of r²SCAN+rVV10's value.", "log10_of_the_desorption_rate_per_s": {"about": "Only an estimate, which takes the binding energy for the barrier. Its prefactor of 1e15 per second is assumed, and could be off by two or three powers of ten. Each 0.1 eV of error in the energy is about another, and r²SCAN+rVV10 mostly binds too strongly, so the true rate is probably higher, and may lie outside the range. A reaction may come first.", "150 °C": {"r²SCAN+rVV10": 4, "range_over_the_functionals": [4, 10]}, "300 °C": {"r²SCAN+rVV10": 7, "range_over_the_functionals": [7, 11]}}, "in_r²SCAN+rVV10": {"geometry": {"about": "A bond here is a distance within 0.4 Å of the sum of two covalent radii, or 0.3 Å with H.", "binding": "1 of its N is bonded to 1 Al of the surface.", "bonds_to_the_surface": {"adsorbate N (which had bonds to 2 H and 1 N) to surface Al": {"ang": [2.09], "bond_index_ICOBI": [0.43]}}, "height_of_its_lowest_N_over_the_outermost_Al_ang": 2.32, "its_most_changed_bonds_free_and_adsorbed_ang": {"N–N": [[1.434, 1.464]], "N–H": [[1.011, 1.022], [1.011, 1.02], [1.015, 1.021], [1.015, 1.02]]}, "angles_free_and_adsorbed_deg": {"at its bonded N": [[107.2, 107.5, 111.8], [104.9, 105.9, 105.9]]}, "largest_move_in_the_slab_but_for_H_ang": {"Al": 0.24}, "shortest_distance_to_its_periodic_images_ang": 8.51}, "parts_of_the_energy_eV": {"straining_the_slab": 0.08, "straining_the_adsorbate": 0.13, "joining_the_two_in_those_shapes": -1.14}, "rVV10's_term_within_the_whole_eV": -0.17, "bader_charges_e": {"warning": "Some basins in these runs were ill defined or lay off the nuclei, so these charges are less sure than usual.", "net_on_the_adsorbate's_atoms": -0.09, "at_its_closest_bonds_before_and_after": {"adsorbate N (which had bonds to 2 H and 1 N)": [-0.69, -0.94], "surface Al": [0.01, 0.62]}}, "dipole_of_the_free_adsorbate_debye": 1.91, "work_function_clean_and_covered_eV": [4.17, 3.75], "vibrations": {"about": "Harmonic and unscaled. The slab is fixed but for atoms bonded to the adsorbate (unless 6.5 or more times as heavy as their partner), so some modes are partly the slab's. The zero-point change is with all of it fixed. The adsorbed list has only modes with over 12% of their kinetic energy on the adsorbate. Modes against the surface are rough, and those under 100 cm⁻¹ aren't listed.", "free_per_cm": [3555, 3549, 3451, 3439, 1686, 1671, 1332, 1302, 1119, 990, 799, 427], "adsorbed_per_cm": [3466, 3444, 3393, 3369, 1656, 1597, 1471, 1251, 1133, 1110, 929, 548, 401, 254, 222, 186, 114, 102], "change_of_zero_point_energy_on_adsorption_eV": 0.06}, "other_relaxed_structures": [{"binding": "1 of its N is bonded to 1 Al of the surface.", "closest_bonds": ["adsorbate N (which had bonds to 2 H and 1 N) to surface Al, 2.11 Å"], "energy_from_the_same_zero_eV": -0.89}, {"binding": "2 of its N are each bonded to 1 Al of the surface.", "closest_bonds": ["adsorbate N (which had bonds to 2 H and 1 N) to surface Al, 2.23 Å", "adsorbate N (which had bonds to 2 H and 1 N) to surface Al, 2.24 Å"], "energy_from_the_same_zero_eV": -0.75}], "structure": {"about": "In Å, from the slab's nearest atom, with z along the outward normal.", "cell_ang": [[11.281, 0.0, 0.0], [-5.641, 9.77, 0.0], [0.0, 0.0, 24.0]], "adsorbate": ["N 0.00 0.10 2.09", "N -0.26 -1.09 2.91", "H -0.68 0.79 2.38", "H 0.90 0.46 2.40", "H 0.41 -1.79 2.56", "H -1.16 -1.43 2.58"], "nearest_atoms_of_the_slab": ["Al 0.00 0.00 0.00", "Al -1.42 -2.43 -0.29", "Al 1.43 -2.43 -0.26", "Al -1.41 2.47 -0.27", "Al 2.84 0.01 -0.25", "Al 1.41 2.46 -0.28", "Al -2.83 0.01 -0.25", "Al 0.01 -4.87 -0.24", "Al -4.23 -2.43 -0.24", "Al 4.24 2.46 -0.23"]}}, "as_the_other_functionals_relaxed_it": {"rev-vdW-DF2": {"lattice_longer_by_percent": 1.3, "bond_from_its_N_to_Al_ang": 2.1}, "vdW-DF2": {"lattice_longer_by_percent": 2.6, "bond_from_its_N_to_Al_ang": 2.16}, "RPBE": {"lattice_longer_by_percent": 1.9, "bond_from_its_N_to_Al_ang": 2.16}}, "orbital_levels_from_the_vacuum_eV": {"about": "An empty level within 1.2 eV of the vacuum is left out.", "r²SCAN+rVV10": {"free_adsorbate": {"highest_filled": -6.03}}}, "runs_below": "They are those on the slab with its adsorbate, and any that ran out of memory. The references' had like inputs, and are left out with their warnings. The first steps were stopped after six on purpose, which the DFT code can call a failure.", "run_times": ["relaxations with a learned potential, and not DFT (70 atoms): 13 s on one shared H100.", "search for poses with the learned potential PET-MAD-S 1.6.0 and D3 (70 atoms): 476 s on 16 vCPUs (Intel Xeon).", "r²SCAN+rVV10 first steps from several poses in the DFT code, 2 runs (70 atoms): 128 to 535 s each on 8 vCPUs (AMD EPYC, Intel Xeon).", "r²SCAN+rVV10 relaxation, 3 runs (70 atoms): 45 to 94 s each on 8 vCPUs (AMD EPYC, Intel Xeon).", "r²SCAN+rVV10 forces at displaced structures, for vibrations, in the DFT code (70 atoms): 723 s on 8 vCPUs (AMD EPYC).", "r²SCAN+rVV10 single point, 3 runs (70 atoms): 41 to 222 s each on 8 vCPUs (AMD EPYC, Intel Xeon).", "rev-vdW-DF2 relaxation (70 atoms): 146 s on 8 vCPUs (AMD EPYC).", "rev-vdW-DF2 single point (70 atoms): 24 s on 8 vCPUs (AMD EPYC).", "vdW-DF2 relaxation (70 atoms): 149 s on 8 vCPUs (AMD EPYC).", "vdW-DF2 single point (70 atoms): 108 s on 8 vCPUs (Intel Xeon).", "RPBE relaxation (70 atoms): 61 s on 8 vCPUs (AMD EPYC).", "RPBE single point (70 atoms): 35 s on 8 vCPUs (Intel Xeon)."]}